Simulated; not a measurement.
{"formula": "PbHfCl6", "space_group": "P-31c", "property": "electric field gradients and quadrupole couplings", "method": {"name": "r²SCAN+rVV10", "program": "dft", "known_error": "In our tests on 74 crystals, 83 quadrupole couplings of various elements lay typically 10% from the measured ones, and within 25% four times in five, though small ones can be far off."}, "notes": ["The gradients are for atoms at rest. Vzz is the tensor's principal value of largest size. A coupling is the size of eQVzz/h, for the isotope's tabulated quadrupole moment Q (Stone, IAEA, INDC(NDS)-0833, 2021).", "Spin–orbit coupling is left out, which can move the gradients at and beside Pb and Hf. In our tests it moved some heavy elements' by next to nothing, and Bi's in Bi₂Se₃ by over half.", "We haven't compared a gradient at Pb with measurement, so the known error doesn't cover it.", "The remaining notes are on the crystal's structure and ground state.", "The gap of a halide in r²SCAN+rVV10 is typically 25 to 35% too narrow, by our tests.", "With spin–orbit coupling a gap in r²SCAN+rVV10 is usually too narrow, so it needn't be nearer the real one than the gap without."], "values": {"sites": {"Pb": {"Vzz_1e21_V_per_m2": 7.81, "asymmetry": 0.0}, "Hf": {"Vzz_1e21_V_per_m2": 0.24, "asymmetry": 0.0, "isotope": "177Hf", "quadrupole_coupling_size_MHz": 19.9, "highest_NQR_line_MHz": 4.26}, "Cl": {"Vzz_1e21_V_per_m2": -6.17, "asymmetry": 0.63, "Vzz_axis": "at 90° to its shortest bond (to Hf)", "isotope": "35Cl", "quadrupole_coupling_size_MHz": 12.2, "highest_NQR_line_MHz": 6.48}}}, "structure": {"cell": {"a": 6.953, "c": 11.469}, "sites": [["Pb", "2a", 0, 0, 0.25], ["Hf", "2c", "1/3", "2/3", 0.25], ["Cl", "12i", 0.0456, 0.3787, 0.1255]], "relaxed_in": "r²SCAN+rVV10", "starting_structure": "a guess, made by putting other elements into another crystal's structure, and relaxing or resizing it with learned potentials"}, "ground_state": {"method": "r²SCAN+rVV10", "program": "dft", "energy_above_hull_meV_per_atom": 15, "magnetic_order": "none"}, "notes_on_the_results": {"notes": ["By Löwdin's projections, Cl's p orbital along the axis of Vzz holds 1.87 electrons, and the two across it 1.76 each on average. These counts move charge from anions to cations, so they compare only between sites with like neighbours, and to about 0.03 electron. In our tests an imbalance of under 0.2 electron followed the gradient poorly."]}, "run_times": {"this_property": ["r²SCAN+rVV10 single point with electric field gradients (16 atoms, 81 k-points): 40 s on 4 vCPUs (Intel Xeon).", "r²SCAN+rVV10 single point (16 atoms, 81 k-points): 52 s on 4 vCPUs (Intel Xeon).", "Together these used 6.1 vCPU-minutes."]}}